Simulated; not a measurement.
{"formula": "KAu", "space_group": "Pm-3m", "property": "Bader charges", "method": {"name": "r²SCAN, with Bader's analysis of the density", "program": "our DFT code", "known_error": "In our tests on over 100 crystals, our DFT code's and VASP's mean charges of an element differed by 0.01 e in the median, and by about 0.3 e at most, in perchlorates, where our DFT code's match a calculation with all the electrons."}, "notes": ["A Bader charge is not an oxidation state: in a salt it's usually smaller, and in an alloy it also counts how the atoms share the space.", "Our own script averages the atoms' charges, and gives any maximum of the density on a bond between two like atoms of a non-metal or metalloid to those atoms.", "Electrons between the atoms, as in an electride, count as an atom's unless the density has a maximum there.", "The values leave out spin–orbit coupling."], "caution": "The crystal's structure or ground state is in some doubt; see the notes after the results.", "structure": {"cell": {"a": 3.925}, "sites": [["K", "1a", 0, 0, 0], ["Au", "1b", 0.5, 0.5, 0.5]], "relaxed_in": "r²SCAN", "starting_structure": "a calculated one, made by putting other elements into a structure from the Materials Project or the Crystallography Open Database and relaxing it with the learned potential PET-OMat"}, "values": {"mean_charges_e": {"K": 0.78, "Au": -0.78}, "mean_basin_volumes_Å3": {"K": 20.4, "Au": 40.0}}, "ground_state": {"method": "r²SCAN", "program": "our DFT code", "energy_above_hull_meV_per_atom": 32, "magnetic_order": "none"}, "notes_on_the_results": {"notes": ["The remaining notes are on the crystal's structure and ground state.", "The crystal lies 32 meV per atom above another structure of this formula, one from Alexandria in space group Cmcm.", "The ground state's bands, in r²SCAN, touch or overlap only slightly, and that functional can close a real gap."]}, "run_times": {"this_property": ["Our DFT code, r²SCAN single point with Bader charges (2 atoms, 3,456 k-points): 3 s on 4 vCPUs (AMD EPYC)."]}}